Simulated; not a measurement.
{"formula": "PtGa2Al", "space_group": "Cmcm", "property": "relaxed structure and formation energy", "method": {"name": "r²SCAN", "program": "dft", "known_error": "On alloys and other crystals with few anions or none in our tests, it missed measured formation enthalpies by 0.05 eV per atom and volumes by 1.5% on average. Its competing phases and elements may have used any of our builds. Put on one zero, their energies agreed within 0.13 meV per atom in nine of ten, but about one magnetic run in fifty ended in another state."}, "notes": ["A learned potential took the relaxation's first steps, and DFT finished it. No distortion of lower symmetry was looked for, except any that an order of spins or orbitals brings, so the crystal may be unstable against one.", "The values with spin–orbit coupling rest on a further run, with no atom moved. All the others leave it out.", "The hull is built from a list of measured and predicted phases of these elements, in the same method. Most of those were relaxed by a learned potential and then loosely by DFT, which in a few left the potential's cell as it was.", "In our tests the cohesive energies of 22 transition metals missed by 0.4 eV per atom on average, and a compound carries its elements' errors in proportion.", "The states at the Fermi level are averaged over about 0.1 eV.", "The formation energy is relative to fcc Pt, α-Ga and fcc Al.", "Our list of phases has no other structure of this formula, so none was compared."], "values": {"formation_energy_eV_per_atom": -0.522, "energy_above_hull_meV_per_atom": 90, "cohesive_energy_eV_per_atom": 4.26, "band_gap_eV": 0.0, "states_at_fermi_level_per_eV_per_atom": 0.26, "unenhanced_sommerfeld_coefficient_mJ_per_K2_per_mol_of_atoms": 0.61, "density_g_per_cm3": 9.16, "volume_Å3_per_atom": 16.38, "magnetic_order": "none", "formation_energy_with_spin_orbit_eV_per_atom": -0.514, "band_gap_with_spin_orbit_eV": 0.0, "states_at_fermi_level_with_spin_orbit_per_eV_per_atom": 0.26, "dimensions_of_bonding": 3, "is_polar": false, "nearest_neighbours_Å": {"Ga–Ga": 2.49, "Pt–Al": 2.53}, "neighbours": {"Pt": "3 Al (1 at 2.53 and 2 at 2.62 Å) and 6 Ga (4 at 2.61 and 2 at 2.66 Å)", "Ga": "3 Ga (1 at 2.49 and 2 at 2.78 Å), 3 Pt (2 at 2.61 and 1 at 2.66 Å) and 5 Al (1 at 2.99, 2 at 3.03 and 2 at 3.14 Å)", "Al": "3 Pt (1 at 2.53 and 2 at 2.62 Å) and 10 Ga (2 at 2.99, 4 at 3.03 and 4 at 3.14 Å)"}, "shortest_distances_of_other_pairs_Å": {"Pt–Pt": 3.76, "Al–Al": 3.76}, "lowest_mixture_of_other_formulas": [{"formula": "PtGa5", "space_group": "P2_1/m", "share_of_atoms": 0.5, "formation_energy_eV_per_atom": -0.323, "structure_is_from": "the Materials Project"}, {"formula": "Pt2Al3", "space_group": "P-3m1", "share_of_atoms": 0.417, "formation_energy_eV_per_atom": -1.083, "structure_is_from": "the Materials Project"}, {"formula": "Ga", "share_of_atoms": 0.083}], "energy_above_that_mixture_meV_per_atom": 90}, "structure": {"cell": {"a": 3.763, "b": 8.7, "c": 8.003}, "sites": [["Pt", "4c", 0, 0.2138, 0.25], ["Ga", "8f", 0, 0.362, 0.54], ["Al", "4c", 0, 0.9227, 0.25]], "relaxed_in": "r²SCAN", "before_relaxation": {"source": "a calculated one from the Alexandria database", "space_group": "Cmcm", "cell": {"a": 3.637, "b": 8.93, "c": 8.279}, "sites": [["Pt", "4c", 0, 0.2198, 0.25], ["Ga", "8f", 0, 0.3648, 0.5391], ["Al", "4c", 0, 0.9303, 0.25]]}}, "notes_on_the_results": {"notes": ["No moments survive from a start with parallel spins."]}, "run_times": {"relaxation_and_ground_state": ["The learned potential PET-MAD, first guess at the structure, which DFT may not use (8 atoms): 17 s on 4 vCPUs (AMD EPYC).", "r²SCAN single point, 4 runs (8 atoms): from 4 s (240 k-points, light settings) to 14 s (648 k-points) on 4 vCPUs (AMD EPYC), summing to 38 s.", "r²SCAN relaxation, 2 runs (8 atoms, 6 steps): 11 s (320 k-points) and 12 s (648 k-points) on 16 vCPUs (AMD EPYC).", "r²SCAN single point with band energies (8 atoms, 384 k-points, bands at 292 k-points): 6 s on 16 vCPUs (AMD EPYC).", "r²SCAN single point with density of states (8 atoms, 144 k-points, 1,152-point k-mesh for the density of states): 11 s on 4 vCPUs (AMD EPYC).", "r²SCAN+SOC single point with density of states (8 atoms, 144 k-points, 1,152-point k-mesh for the density of states): 24 s on 16 vCPUs (AMD EPYC).", "Together these used 19 vCPU-minutes."]}}